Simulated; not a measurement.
{"formula": "Sr2ZnSnS5", "space_group": "Cmc2_1", "property": "Bader charges", "method": {"name": "r²SCAN, with Bader's analysis of the density", "program": "our DFT code", "known_error": "In our tests on over 100 crystals, our DFT code's and VASP's mean charges of an element differed by 0.01 e in the median, and by about 0.3 e at most, in perchlorates, where our DFT code's match a calculation with all the electrons."}, "notes": ["Sites are numbered by element in the order of the structure's list, and are given only where an element's atoms differ by 0.05 e or more.", "A Bader charge is not an oxidation state: in a salt it's usually smaller, and in an alloy it also counts how the atoms share the space.", "Our own script averages the atoms' charges, and gives any maximum of the density on a bond between two like atoms of a non-metal or metalloid to those atoms.", "The values leave out spin–orbit coupling."], "values": {"mean_charges_e": {"Sr": 1.55, "Zn": 0.92, "Sn": 1.67, "S": -1.14}, "charges_of_unlike_sites_e": {"S1": -1.01, "S2": -1.13, "S3": -1.07, "S4": -1.21, "S5": -1.29}, "mean_basin_volumes_Å3": {"Sr": 18.8, "Zn": 13.1, "Sn": 15.1, "S": 28.8}}, "structure": {"cell": {"a": 3.918, "b": 17.262, "c": 12.41}, "sites": [["Sr", "4a", 0, 0.1022, 0], ["Sr", "4a", 0, 0.1266, 0.3679], ["Zn", "4a", 0, 0.4403, 0.2404], ["Sn", "4a", 0, 0.215, 0.6543], ["S", "4a", 0, 0.0655, 0.6369], ["S", "4a", 0, 0.278, 0.0125], ["S", "4a", 0, 0.3017, 0.2956], ["S", "4a", 0, 0.3582, 0.6772], ["S", "4a", 0, 0.4983, 0.9002]], "relaxed_in": "r²SCAN", "starting_structure": "a calculated one from the Alexandria database"}, "ground_state": {"method": "r²SCAN", "program": "our DFT code", "energy_above_hull_meV_per_atom": 44, "magnetic_order": "none"}, "notes_on_the_results": {"notes": ["The remaining notes are on the crystal's structure and ground state.", "At its size, the gap in r²SCAN is typically 20 to 40% too narrow, by our tests, and can be under half the real one."]}, "run_times": {"this_property": ["Our DFT code, r²SCAN single point with Bader charges (18 atoms, 120 k-points): 45 s on 4 vCPUs (AMD EPYC)."]}}